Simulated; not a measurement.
{"material": "amorphous Sn₃₈Ga₂₆In₂₀Zn₁₆ oxide", "nominal_atomic_percent": {"Ga": 9.96, "In": 7.66, "O": 61.69, "Sn": 14.56, "Zn": 6.13}, "how_its_cells_were_made": "The learned potential PET-MAD-S 1.6 cooled 6 melts of about 102 atoms (starting temperature 3400 to 3800 K) at 74 to 83 K/ps, with its pressure corrected to DFT's, to 45% of their starting temperature, and then to 300 K in a few ps. VASP, in r²SCAN+rVV10 without spin, then relaxed each glass's atoms and volume at 0 K. Springs kept the hot anions from pairing. So fast a quench leaves more disorder than a real glass has, and the composition may really crystallise or unmix.", "cell": "Number 2 of 6. One cell's values scatter about the glass's.", "atoms_in_the_cell": {"Ga": 10, "In": 8, "O": 61, "Sn": 14, "Zn": 6}, "structure": {"method": "A learned potential's quench, last relaxed in r²SCAN+rVV10 by our DFT code.", "cubic_cell_side_angstrom": 10.718, "positions_angstrom": {"Ga": [[1.84, 10.7, 2.09], [7.71, 7.61, 7.8], [5.02, 8.65, 5.73], [2.59, 8.34, 4.22], [8.95, 6.76, 10.61], [5.53, 0.92, 6.08], [9.25, 0.2, 2.49], [7.76, 1.91, 0.18], [2.49, 7.59, 9.56], [7.4, 9.76, 0.62]], "In": [[10.53, 1.77, 4.59], [2.9, 3.39, 6.09], [2.56, 1.23, 9.64], [7.73, 9.73, 4.84], [9.65, 4.17, 2.27], [8.08, 5.67, 5.07], [5.22, 2.52, 8.62], [1.65, 7.02, 1.64]], "O": [[3.41, 8.96, 8.73], [1.12, 8.15, 5.35], [10.06, 5.47, 0.53], [6.39, 4.27, 8.14], [8.17, 9.2, 6.92], [8.5, 1.98, 9.18], [9.06, 1.98, 3.15], [1.89, 0.01, 7.71], [0.33, 3.0, 1.15], [2.73, 6.52, 3.85], [5.91, 8.73, 4.17], [3.68, 6.05, 8.97], [5.93, 8.55, 1.08], [1.06, 2.24, 6.13], [6.67, 0.86, 4.69], [5.7, 6.02, 3.0], [9.7, 4.18, 8.26], [0.45, 4.09, 3.75], [3.18, 3.67, 3.96], [4.0, 7.39, 6.53], [7.91, 4.62, 3.24], [7.93, 9.53, 2.52], [0.71, 2.17, 9.24], [9.25, 1.34, 6.74], [6.83, 6.66, 6.42], [2.24, 5.04, 1.33], [4.19, 1.89, 6.74], [9.71, 10.38, 4.4], [5.57, 9.95, 6.88], [6.74, 1.51, 7.47], [5.03, 5.13, 0.36], [1.22, 5.05, 9.4], [3.27, 3.21, 8.87], [9.08, 0.46, 0.6], [1.62, 5.1, 6.43], [9.13, 6.79, 8.71], [3.37, 9.58, 5.31], [1.42, 1.43, 3.16], [4.53, 0.73, 9.8], [8.35, 7.55, 4.1], [4.57, 4.73, 6.01], [9.97, 6.07, 5.95], [3.79, 0.24, 1.93], [2.41, 8.91, 2.53], [6.98, 9.98, 9.48], [3.18, 2.7, 0.81], [0.04, 9.82, 2.09], [10.06, 10.33, 8.77], [8.26, 3.58, 0.76], [1.56, 0.01, 0.23], [1.28, 7.53, 8.05], [6.03, 2.77, 10.55], [7.45, 6.4, 1.02], [6.13, 7.31, 8.79], [8.87, 8.56, 0.16], [8.02, 3.63, 5.63], [3.46, 7.53, 0.46], [0.12, 6.81, 3.08], [6.7, 0.69, 1.19], [0.88, 7.95, 10.63], [5.79, 2.96, 2.56]], "Sn": [[3.22, 4.59, 10.32], [6.53, 4.59, 1.59], [2.35, 8.87, 6.99], [0.92, 5.91, 4.73], [0.19, 5.85, 7.77], [5.16, 5.93, 7.49], [8.17, 0.11, 8.14], [4.95, 1.65, 1.16], [10.53, 3.79, 10.11], [6.88, 7.65, 2.69], [10.54, 9.72, 10.69], [0.29, 1.12, 7.64], [1.98, 3.28, 2.43], [8.04, 3.2, 7.54]], "Zn": [[4.11, 9.15, 1.38], [5.14, 9.76, 8.84], [5.38, 6.98, 10.57], [10.21, 8.54, 3.73], [4.32, 5.29, 4.13], [7.27, 2.59, 3.95]]}}, "density": {"method": "The volume that VASP's r²SCAN+rVV10 gave after the learned potential's quench.", "known_error": "It was 4% from the measured density (root mean square) in 45 oxide glasses and dense films.", "g_per_cm3": 6.27}, "thermal_conductivity": {"method": "Calculated by the harmonic theory of Allen and Feldman, in r²SCAN+rVV10 without spin, by our plane-wave PAW DFT code. That relaxed the cell's atoms again at its volume, to 0.003 eV/Å, and found its force constants by perturbation theory, at 500 eV and Γ. They were interpolated to 4×4×4 wavevectors, with the long-ranged forces of the Born charges. A mode's diffusivity sums its couplings to the others by the heat flux, and we gave that sum's delta function a Gaussian's standard deviation of 1.1 meV, which is four spacings of the lower half of the modes. The modes have Bose–Einstein statistics, and the structure is frozen at every temperature. Anharmonicity, the long free paths of sound waves, any electrons' heat and a film's interfaces are left out.", "known_error": "It usually reads low, and it failed its check on films. For about 55 bulk oxide glasses at room temperature, it gave a median 0.8 of the measured value, and 0.65 to 1.1 for eight in ten. About a quarter of those were measured as diffusivities, which we multiplied by our own heat capacities. For 19 oxide and nitride films the median was 0.8 too, but that range was 0.5 to 1.6, and it predicted the changes between one laboratory's films no better than assuming none. In–Zn and In–Ga–Zn oxides read 0.45 to 0.75, and no oxide of Hf or Zr could be checked. Other temperatures are nearly unchecked, and the cold values can be much lower still, as Si₃N₄'s was at 100 K.", "at_300_k_w_per_m_k": 0.812, "along_x_y_and_z_at_300_k_w_per_m_k": [0.819, 0.847, 0.771], "by_temperature_w_per_m_k": {"100 K": 0.428, "150 K": 0.58, "200 K": 0.686, "250 K": 0.76, "300 K": 0.812, "400 K": 0.876, "500 K": 0.91, "600 K": 0.931}}, "dielectric_response": {"method": "Perturbation theory in r²SCAN+rVV10 by our DFT code, on a shifted 2×2×2 mesh, with the ions' part from the harmonic modes at Γ. One soft mode can dominate that part in a cell.", "known_error": "These weren't themselves checked against measurements. In 356 oxide cells both constants were a median 2% above those of a method in VASP, whose static constant erred by about 25% against measured oxides. That one was 1.6 to 1.8 times too high for five of nine films with much La or Zr, and only 0.4 to 0.6 of the four highest measured constants, those of Nb₂O₅, SrTa₂O₆, LaLuO₃ and a bismuth borate.", "electronic_dielectric_constant": 4.16, "static_dielectric_constant": 14.9, "mean_born_charges_e": {"Ga": 2.94, "In": 3.3, "O": -2.07, "Sn": 4.06, "Zn": 2.26}}, "run_times": ["r²SCAN+rVV10 relaxation, perturbation theory with a field and Allen–Feldman sums in our DFT code (99 atoms): 555 s on 16 vCPUs (AMD EPYC)."]}